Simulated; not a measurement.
{"formula": "BaSr3Sb3", "space_group": "P2_13", "property": "electric field gradients and quadrupole couplings", "method": {"name": "r²SCAN+rVV10", "program": "dft", "known_error": "In our tests on 74 crystals, 83 quadrupole couplings of various elements lay typically 10% from the measured ones, and within 25% four times in five, though small ones can be far off."}, "notes": ["The gradients are for atoms at rest. Vzz is the tensor's principal value of largest size. A coupling is the size of eQVzz/h, for the isotope's tabulated quadrupole moment Q (Stone, IAEA, INDC(NDS)-0833, 2021). A site's number counts its element's sites in the structure's order.", "Spin–orbit coupling is left out, which can move the gradients at and beside Sb. In our tests it moved some heavy elements' by next to nothing, and Bi's in Bi₂Se₃ by over half."], "caution": "Some of these results are doubtful; see the notes after them.", "values": {"sites": {"Ba": {"Vzz_1e21_V_per_m2": -5.4, "asymmetry": 0.0, "isotope": "137Ba", "quadrupole_coupling_size_MHz": 30.8, "highest_NQR_line_MHz": 15.4}, "Sr1": {"Vzz_1e21_V_per_m2": -1.85, "asymmetry": 0.0, "isotope": "87Sr", "quadrupole_coupling_size_MHz": 13.7, "highest_NQR_line_MHz": 2.28}, "Sr2": {"Vzz_1e21_V_per_m2": -1.78, "asymmetry": 0.0, "isotope": "87Sr", "quadrupole_coupling_size_MHz": 13.2, "highest_NQR_line_MHz": 2.19}, "Sr3": {"Vzz_1e21_V_per_m2": -2.63, "asymmetry": 0.0, "isotope": "87Sr", "quadrupole_coupling_size_MHz": 19.4, "highest_NQR_line_MHz": 3.24}, "Sb": {"Vzz_1e21_V_per_m2": 4.75, "asymmetry": 0.51, "Vzz_axis": "at 67° to its shortest bond (to Sr)", "isotope": "121Sb", "quadrupole_coupling_size_MHz": 62.3, "highest_NQR_line_MHz": 17.9}}}, "structure": {"cell": {"a": 10.077}, "sites": [["Ba", "4a", 0.3228, 0.3228, 0.3228], ["Sr", "4a", 0.0723, 0.0723, 0.0723], ["Sr", "4a", 0.5722, 0.5722, 0.5722], ["Sr", "4a", 0.825, 0.825, 0.825], ["Sb", "12b", 0.0053, 0.75, 0.1304]], "relaxed_in": "r²SCAN+rVV10", "starting_structure": "a calculated one from the Alexandria database"}, "ground_state": {"method": "r²SCAN+rVV10", "program": "dft", "energy_above_hull_meV_per_atom": 50, "magnetic_order": "none"}, "notes_on_the_results": {"notes": ["By Löwdin's projections, Sb's p orbital along the axis of Vzz holds 1.29 electrons, and the two across it 1.31 each on average. These counts move charge from anions to cations, so they compare only between sites with like neighbours, and to about 0.03 electron. In our tests an imbalance of under 0.2 electron followed the gradient poorly.", "At Ba, Sr1, Sr2 and Sr3, a coarser mesh of k-points may change the gradient by up to a quarter, or by 0.04 × 10²¹ V/m² where it is small.", "The remaining notes are on the crystal's structure and ground state.", "The ground state's Fermi level lies about 0.5 eV below a gap of about 1.5 eV, with 4 holes between them for every 28 atoms.", "Spin–orbit coupling takes the ground state's density of states at the Fermi level from 0.91 to 0.68 per eV per atom. So large a change may come from a sharp peak, and is then unreliable."]}, "run_times": {"this_property": ["r²SCAN+rVV10 single point with electric field gradients, 2 runs (28 atoms): 26 s (54 k-points) and 51 s (5×5×5 k-mesh) on 16 vCPUs (Intel Xeon).", "r²SCAN+rVV10 single point (28 atoms, 5×5×5 k-mesh): 62 s on 16 vCPUs (Intel Xeon).", "Together these used 37 vCPU-minutes."]}}